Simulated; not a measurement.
{"formula": "La3CuSiSe7", "space_group": "P6_3", "property": "dielectric response", "method": {"name": "r²SCAN perturbation theory for the field, and r²SCAN+rVV10 finite displacements for the vibrations, at 0 K", "program": "dft"}, "notes": ["Our six compounds of Cu had electronic permittivities 15 to 38% too high.", "The indices and the reflectance, at normal incidence, hold well below the gap and above the vibrations, and the polarisability is by Clausius and Mossotti's relation. A single permittivity is a mean over directions, and the single index and the reflectance follow from the mean electronic permittivity. The principal indices are listed lowest first, and the birefringence is their spread.", "Tensors have x along a and y in the plane of a and b, and a Born tensor is that of the atom at its site's listed position, with a row for each direction of the field. An element's sites are numbered in the structure's order.", "The listed frequencies are harmonic, at Γ and transverse, with each degenerate set given once. Stability away from Γ wasn't calculated.", "The static permittivity is for a cell that keeps its shape, so it leaves out any part from a piezoelectric strain.", "The remaining notes are on the crystal's structure and ground state.", "r²SCAN+rVV10 puts Cu's and Ag's filled d levels too high, so such a compound's gap is typically 0.6 to 1.1 eV too narrow, and can close."], "structure": {"cell": {"a": 10.713, "c": 6.099}, "sites": [["La", "6c", 0.1281, 0.3565, 0], ["Cu", "2a", 0, 0, 0.4748], ["Si", "2b", "1/3", "2/3", 0.5874], ["Se", "2b", "1/3", "2/3", 0.2191], ["Se", "6c", 0.0899, 0.2516, 0.4855], ["Se", "6c", 0.1079, 0.5837, 0.7292]], "relaxed_in": "r²SCAN+rVV10", "starting_structure": "a calculated one from the Materials Project"}, "values": {"static_permittivity": 14.9, "electronic_permittivity": 7.57, "ionic_permittivity": 7.3, "refractive_index": 2.75, "principal_refractive_indices": [2.711, 2.772, 2.772], "birefringence": 0.061, "reflectance_below_the_gap": 0.218, "electronic_polarisability_Å3_per_formula_unit": 49.7, "static_permittivity_tensor": [[14.5, 0, 0], [0, 14.5, 0], [0, 0, 15.6]], "electronic_permittivity_tensor": [[7.68, 0, 0], [0, 7.68, 0], [0, 0, 7.35]], "born_charges_e": [{"site": "La", "mean": 4.19, "tensor": [[3.56, -0.22, -0.38], [-0.12, 5.13, -0.59], [-0.23, -0.08, 3.89]]}, {"site": "Cu", "mean": 0.31, "tensor": [[0.3, -0.01, 0], [0.01, 0.3, 0], [0, 0, 0.32]]}, {"site": "Si", "mean": 2.72, "tensor": [[2.51, 0.23, 0], [-0.23, 2.51, 0], [0, 0, 3.15]]}, {"site": "Se1", "mean": -2.12, "tensor": [[-1.88, -0.03, 0], [0.03, -1.88, 0], [0, 0, -2.6]]}, {"site": "Se2", "mean": -2.35, "tensor": [[-2.94, -0.18, -0.07], [-0.29, -1.58, 0.09], [0.04, 0.12, -2.53]]}, {"site": "Se3", "mean": -2.15, "tensor": [[-2.6, 0.17, -0.11], [0.3, -2.19, 0.25], [-0.19, 0.16, -1.64]]}], "infrared_active_frequencies_cm-1": [45, 67, 67, 87, 94, 95, 100, 119, 126, 130, 135, 139, 151, 161, 171, 171, 184, 185, 224, 225, 396, 437], "permittivity_that_each_adds": [0.31, 0.25, 0.02, 0.08, 0.1, 0.12, 1.42, 0.48, 1.77, 0.06, 0.01, 0.1, 0.02, 0.01, 1.81, 0.05, 0.25, 0.09, 0.01, 0.01, 0.23, 0.12], "other_optical_frequencies_cm-1": [64, 66, 74, 75, 82, 86, 96, 106, 113, 117, 124, 131, 135, 142, 150, 167, 167, 173, 185, 185, 223, 226, 408, 444], "highest_polar_longitudinal_frequency_cm-1": 448}, "ground_state": {"method": "r²SCAN+rVV10", "program": "dft", "energy_above_hull_meV_per_atom": 0, "magnetic_order": "none"}, "notes_on_the_results": {"notes": ["Of the 7.30 that the ions add to the mean permittivity, 1.81 comes from the vibration at 171 cm⁻¹ (kinetic energy 75% Se and 22% La), 1.77 from that at 126 cm⁻¹ (50% Se and 40% La) and 1.42 from that at 100 cm⁻¹ (64% Se and 25% La). The lowest vibration that adds 0.1 or more is at 45 cm⁻¹ (65% La and 33% Se), and adds 0.31. The polar vibrations' mean frequency, weighted by what each adds and taken over inverse squares, is 108 cm⁻¹.", "The lowest optical vibration's kinetic energy is 65% La and 33% Se, and the highest one's 84% Si and 16% Se."], "on_the_method": {"known_error": "In our tests against measurements, in r²SCAN, electronic permittivities over 5, in transition metals' compounds, were typically 16% too high (12 crystals), and static ones under 20 in those compounds were 13% off (10, mostly measured at room temperature)."}}, "run_times": {"this_property": ["r²SCAN+rVV10 finite-difference Γ-point phonons with their ground state (24 atoms, 45 k-points): 12 min on 16 vCPUs (AMD EPYC).", "r²SCAN DFPT permittivity and Born charges with their ground state (24 atoms, 45 k-points, further k-points of its own for the field's response): 1.7 min on 16 vCPUs (AMD EPYC).", "Together these used 3.7 vCPU-hours."]}}